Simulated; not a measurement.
{"series": "A molecule breaks one of a surface atom's bonds (the etchant: HF; the surface: Si(100)-(2×1), with one NH₂ and one H on each dimer, and every NH₂ on the same side of the row; the site: 1; the bond: to *Si (a back bond); the atom's end groups: (NH₂); the atom's bonds to the solid: 3)", "what_changes": "the proton's relay", "about": "These values are gathered from the members' own records, and the series may have further members that aren't given here. A pair of members is compared in the methods that have both. The methods disagree on it if two put it in opposite orders, each by more than any stated margin, and it's otherwise too close to tell if one is within that margin. Signs are counted likewise. A percentage is null where the mean size is within the margin. Agreement between methods doesn't show that they're right.", "quantities": [{"quantity": "the barrier from the lowest earlier minimum on the surface to the saddle, in eV"}, {"quantity": "the largest rise on the whole way from the reactants to the products, any desorption included, in eV"}, {"quantity": "the saddle's energy from the gas, in eV"}, {"quantity": "the adsorption energy, in eV", "methods_and_checks": ["Plane-wave PAW DFT on slabs in VASP 6.6.1, with no zero-point terms. A learned potential proposed the structures, r²SCAN+rVV10 converged them, and any other method is a single point on those. Where 17 saddles from the same search were set against experiments, mostly for small molecules on silicon and metals, r²SCAN+rVV10's energy from the gas was off by 0.38 eV on average (70% of their mean size), and too low in 16. Against seven measured activation energies of eliminations from silanes, halodisilanes and germanes in the gas, r²SCAN+rVV10 with zero-point terms was off by 0.18 eV on average (8%), and missed our mark on the changes between like reactions (0.28 eV off, or about 100% of their mean size). On those molecules ωB97M-V (7%) and CCSD(T) (5%) met our marks. The highest step of one atom's removal didn't predict the measured activation energies of eight whole etches of Si and SiO₂, and missed our mark. Three of those, all by halogens or their atoms, had a stage for which no path to a stable product was found, and the other five were off by 0.8 eV on average (about 80%). These checks, and any counts of repeated searches, are from calculations in our DFT code, another code. The quickest 26 of 28 steps that were searched afresh in both codes had the same sort of outcome, though in one a search found only a part of the path. Their r²SCAN+rVV10 barriers and other energies differed by a mean 0.018 eV (under 2%), and by at most 0.05 eV but for two reaction energies (0.13 and 0.28 eV), whose searches probably found different products. The other 2 weren't compared. RPBE has no dispersion term, so can put a state that dispersion binds, as it does a large adsorbed molecule, far too high. The methods' agreement is therefore also counted without it. A value “on a cluster” is a hybrid's on the slab, corrected to the named method on a cluster that is cut from it, and so isn't independent of that hybrid's."], "agreement": {"margin": 0.03, "all methods but RPBE and ωB97M-V on a cluster": {"on_each_pair's_order": {"agree": 3, "disagree": 0}}, "all methods": {"on_each_pair's_order": {"agree": 3, "disagree": 0}}, "HSE06-D3(BJ) against r²SCAN+rVV10": {"on_each_pair's_order": {"agree": 3, "disagree": 0}, "mean_difference": 0.103, "mean_absolute_difference_as_percent_of_the_mean_size": 7.9}, "rev-vdW-DF2 against r²SCAN+rVV10": {"on_each_pair's_order": {"agree": 3, "disagree": 0}, "mean_difference": 0.05, "mean_absolute_difference_as_percent_of_the_mean_size": 3.8}, "RPBE against r²SCAN+rVV10": {"on_each_pair's_order": {"agree": 3, "disagree": 0}, "mean_difference": 0.637, "mean_absolute_difference_as_percent_of_the_mean_size": 48.5}, "ωB97M-V on a cluster against r²SCAN+rVV10": {"on_each_pair's_order": {"agree": 3, "disagree": 0}, "mean_difference": 0.147, "mean_absolute_difference_as_percent_of_the_mean_size": 11.2}}}, {"quantity": "the reaction energy, in eV", "methods_and_checks": ["Plane-wave PAW DFT on slabs in VASP 6.6.1, with no zero-point terms. A learned potential proposed the structures, r²SCAN+rVV10 converged them, and any other method is a single point on those. Where 17 saddles from the same search were set against experiments, mostly for small molecules on silicon and metals, r²SCAN+rVV10's energy from the gas was off by 0.38 eV on average (70% of their mean size), and too low in 16. Against seven measured activation energies of eliminations from silanes, halodisilanes and germanes in the gas, r²SCAN+rVV10 with zero-point terms was off by 0.18 eV on average (8%), and missed our mark on the changes between like reactions (0.28 eV off, or about 100% of their mean size). On those molecules ωB97M-V (7%) and CCSD(T) (5%) met our marks. The highest step of one atom's removal didn't predict the measured activation energies of eight whole etches of Si and SiO₂, and missed our mark. Three of those, all by halogens or their atoms, had a stage for which no path to a stable product was found, and the other five were off by 0.8 eV on average (about 80%). These checks, and any counts of repeated searches, are from calculations in our DFT code, another code. The quickest 26 of 28 steps that were searched afresh in both codes had the same sort of outcome, though in one a search found only a part of the path. Their r²SCAN+rVV10 barriers and other energies differed by a mean 0.018 eV (under 2%), and by at most 0.05 eV but for two reaction energies (0.13 and 0.28 eV), whose searches probably found different products. The other 2 weren't compared. RPBE has no dispersion term, so can put a state that dispersion binds, as it does a large adsorbed molecule, far too high. The methods' agreement is therefore also counted without it. A value “on a cluster” is a hybrid's on the slab, corrected to the named method on a cluster that is cut from it, and so isn't independent of that hybrid's. A relay comes back unchanged, so it can't change this energy. Any differences here only show which forms of the surface and the product each case's search found."], "agreement": {"margin": 0.03, "all methods but RPBE": {"on_each_pair's_order": {"agree": 0, "disagree": 0, "too_close_to_tell": 3}}, "all methods": {"on_each_pair's_order": {"agree": 0, "disagree": 0, "too_close_to_tell": 3}}, "HSE06-D3(BJ) against r²SCAN+rVV10": {"on_each_pair's_order": {"agree": 0, "disagree": 0, "too_close_to_tell": 3}, "mean_difference": 0.247, "mean_absolute_difference_as_percent_of_the_mean_size": 26.0}, "rev-vdW-DF2 against r²SCAN+rVV10": {"on_each_pair's_order": {"agree": 0, "disagree": 0, "too_close_to_tell": 3}, "mean_difference": 0.14, "mean_absolute_difference_as_percent_of_the_mean_size": 14.7}, "RPBE against r²SCAN+rVV10": {"on_each_pair's_order": {"agree": 0, "disagree": 0, "too_close_to_tell": 3}, "mean_difference": 0.62, "mean_absolute_difference_as_percent_of_the_mean_size": 65.3}}}]}